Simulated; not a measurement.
{"material": "amorphous Zn₅₃Hf₁₇Sn₁₆In₁₄ oxide", "nominal_atomic_percent": {"Hf": 7.08, "In": 5.83, "O": 58.33, "Sn": 6.67, "Zn": 22.08}, "how_its_cells_were_made": "The learned potential PET-MAD-S 1.6 cooled 6 melts of about 101 atoms (starting temperature 2700 to 2900 K) at 59 to 63 K/ps, with its pressure corrected to DFT's, to 45% of their starting temperature, and then to 300 K in a few ps. VASP, in r²SCAN+rVV10 without spin, then relaxed each glass's atoms and volume at 0 K. Springs kept the hot anions from pairing. So fast a quench leaves more disorder than a real glass has, and the composition may really crystallise or unmix.", "cells": 6, "density": {"method": "The volume that VASP's r²SCAN+rVV10 gave after the learned potential's quench.", "known_error": "It was 4% from the measured density (root mean square) in 45 oxide glasses and dense films.", "g_per_cm3": 6.96}, "thermal_conductivity": {"method": "Calculated by the harmonic theory of Allen and Feldman, in r²SCAN+rVV10 without spin, by our plane-wave PAW DFT code. That relaxed each cell's atoms again at its volume, to 0.003 eV/Å, and found its force constants by perturbation theory, at 500 eV and Γ. They were interpolated to 4×4×4 wavevectors, with the long-ranged forces of the Born charges. A mode's diffusivity sums its couplings to the others by the heat flux, and we gave that sum's delta function a Gaussian's standard deviation of 0.93 to 1 meV, which is four spacings of the lower half of the modes. The modes have Bose–Einstein statistics, and the structure is frozen at every temperature. Anharmonicity, the long free paths of sound waves, any electrons' heat and a film's interfaces are left out.", "known_error": "It usually reads low, and it failed its check on films. For about 55 bulk oxide glasses at room temperature, it gave a median 0.8 of the measured value, and 0.65 to 1.1 for eight in ten. About a quarter of those were measured as diffusivities, which we multiplied by our own heat capacities. For 19 oxide and nitride films the median was 0.8 too, but that range was 0.5 to 1.6, and it predicted the changes between one laboratory's films no better than assuming none. In–Zn and In–Ga–Zn oxides read 0.45 to 0.75, and no oxide of Hf or Zr could be checked. Other temperatures are nearly unchecked, and the cold values can be much lower still, as Si₃N₄'s was at 100 K.", "numerical_tests": "In tests on three to fourteen oxide cells each, other k-points, a higher cutoff or HSE06 moved the value at 300 K by under 2%. Twice the atoms moved Al₂O₃'s by 2%, and SiO₂'s by −1 ± 8%. VASP's force constants, with our own sum, agreed within 3% in two cells.", "cautions": ["Some of these results are doubtful; see the notes after them."], "at_300_k_w_per_m_k": 0.822, "its_standard_error_over_the_cells": 0.02, "by_cell_at_300_k_w_per_m_k": {"1": 0.77, "2": 0.788, "3": 0.8, "4": 0.896, "5": 0.864, "6": 0.816}, "thermal_diffusivity_at_300_k_mm2_per_s": 0.306, "by_temperature_w_per_m_k": {"100 K": 0.455, "150 K": 0.601, "200 K": 0.703, "250 K": 0.773, "300 K": 0.822, "400 K": 0.881, "500 K": 0.913, "600 K": 0.931}, "notes_on_the_results": {"cautions": ["In cells 4 and 5, the Bragg reflections are near or over our limit for a glass, so there may be some crystalline order."]}}, "minimum_thermal_conductivity": {"method": "Cahill and Pohl's formula, for comparison, with the speeds of sound from Voigt's averages of VASP's r²SCAN+rVV10 elastic constants. For those a learned potential proposed how the ions follow a strain.", "known_error": "For about 75 oxides and nitrides, the value at 300 K was a median 1.0 times the measured one, and 0.7 to 1.6 for eight in ten. Such cells' Young's moduli average about a fifth under the measured ones, so the speeds are probably a tenth low.", "longitudinal_and_transverse_speeds_km_per_s": [5.17, 2.56], "at_300_k_w_per_m_k": 0.96, "at_high_temperature_w_per_m_k": 1.1}, "thermodynamics": {"method": "Our harmonic sums over the same r²SCAN+rVV10 modes of our DFT code, at constant volume.", "known_error": "They weren't checked against measurements. They leave out anharmonicity, expansion, the glass transition and the configurational entropy.", "heat_capacity_j_per_g_k": {"100 K": 0.176, "150 K": 0.254, "200 K": 0.312, "250 K": 0.355, "300 K": 0.386, "400 K": 0.423, "500 K": 0.444, "600 K": 0.457}, "vibrational_entropy_at_300_k_j_per_k_and_mole_of_atoms": 22.1, "zero_point_energy_mev_per_atom": 61.4}, "vibrations": {"method": "Our sums over the same harmonic r²SCAN+rVV10 modes and Allen–Feldman diffusivities of our DFT code, with the cells pooled. A participation ratio is 1 where all atoms share a mode's energy equally.", "known_error": "They weren't checked against measurements. In four cells of various glasses, VASP's wavenumbers agreed within about 5 cm⁻¹ (root mean square). So small a cell describes the lowest band poorly, and overstates a localised mode's participation ratio.", "columns": ["per cent of the modes", "their mean diffusivity in mm²/s", "per cent of the conductivity at 300 K", "their mean participation ratio at Γ", "per cent of the infrared intensity at Γ, by the Born charges of every cell"], "by_wavenumber_per_cm": {"0 to 50": [1.8, 0.824, 6.0, 0.14, 0.2], "50 to 100": [9.7, 0.43, 17.1, 0.28, 1.4], "100 to 150": [12.8, 0.367, 18.8, 0.32, 2.0], "150 to 200": [9.9, 0.359, 13.8, 0.37, 3.8], "200 to 250": [9.0, 0.282, 9.5, 0.38, 6.1], "250 to 300": [7.4, 0.213, 5.6, 0.36, 7.9], "300 to 350": [6.0, 0.215, 4.4, 0.28, 14.3], "350 to 400": [5.8, 0.24, 4.4, 0.26, 16.5], "400 to 450": [7.0, 0.256, 5.3, 0.27, 16.3], "450 to 500": [6.9, 0.256, 4.8, 0.29, 10.6], "500 to 550": [6.5, 0.242, 3.9, 0.27, 6.4], "550 to 600": [6.1, 0.23, 3.2, 0.24, 5.5], "600 to 650": [4.6, 0.2, 1.9, 0.18, 3.7], "650 to 700": [3.4, 0.153, 1.0, 0.12, 2.8], "700 to 750": [2.1, 0.068, 0.2, 0.07, 1.4], "750 to 800": [1.2, 0.039, 0.1, 0.05, 1.0]}}, "dielectric_response": {"method": "Perturbation theory in r²SCAN+rVV10 by our DFT code, on a shifted 2×2×2 mesh, with the ions' part from the harmonic modes at Γ. One soft mode can dominate that part in a cell, so these are medians over every cell.", "known_error": "These weren't themselves checked against measurements. In 356 oxide cells both constants were a median 2% above those of a method in VASP, whose static constant erred by about 25% against measured oxides. That one was 1.6 to 1.8 times too high for five of nine films with much La or Zr, and only 0.4 to 0.6 of the four highest measured constants, those of Nb₂O₅, SrTa₂O₆, LaLuO₃ and a bismuth borate.", "electronic_dielectric_constant": 4.28, "static_dielectric_constant": 16.7, "mean_born_charges_e": {"Hf": 4.84, "In": 3.32, "O": -2.21, "Sn": 4.03, "Zn": 2.18}}, "run_times": ["r²SCAN+rVV10 relaxation, perturbation theory with a field and Allen–Feldman sums in our DFT code, 6 runs (98 to 103 atoms): 476 to 723 s each on 16 vCPUs (AMD EPYC)."]}